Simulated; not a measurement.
{"formula": "RbOsF6", "space_group": "R-3", "property": "refractive index and optical absorption", "method": {"name": "r²SCAN by independent particles, moved to HSE06's gap, without excitons, local fields, phonons or spin–orbit coupling", "program": "dft", "known_error": "We have no test on magnets, and in our tests on 54 other crystals with direct gaps over 1.2 eV, it missed the refractive index measured below the gap by 3% on average."}, "notes": ["In a magnet one shift for all transitions is crude, and those within an ion's own shell, which colour many such crystals, are missing. If p, d or f levels of Os form a band edge, spin–orbit coupling mixes them, which can brighten a weak or forbidden transition, though not one that parity forbids.", "Spin–orbit coupling, which is left out, may change the gap and this spectrum.", "The onsets share the error of HSE06's gap. In our one test on a magnet of a 4d or 5d metal HSE06's gap was about 2 eV wider than the measured one, and in 44 magnetic insulators of 3d metals it missed by 0.7 eV on average.", "The remaining notes are on the crystal's structure and ground state.", "With spin–orbit coupling a gap in r²SCAN is usually too narrow, so it needn't be nearer the real one than the gap without.", "The magnetic orders were compared without spin–orbit coupling, which is strong on Os, and can change which is lowest.", "r²SCAN can choose the wrong magnetic order, or give one to a crystal that really has none."], "caution": "The crystal's structure or ground state is in some doubt; see the notes after the results.", "values": {"refractive_index_at_long_wavelengths": 1.58, "electronic_permittivity": 2.51, "refractive_index_at_589_nm": 1.6, "refractive_index_at_589_nm_by_polarisation": {"across c": 1.6, "along c": 1.61}, "birefringence_at_long_wavelengths": 0.017, "birefringence_at_589_nm": 0.017, "abbe_number": 41, "onset_of_direct_absorption_at_1_per_μm_eV": 3.83, "onset_above_band_gap_eV": 0.0, "onset_of_direct_absorption_at_10_per_μm_eV": 3.86, "direct_absorption_at_589_nm_per_μm": 0, "efficiency_of_an_ideal_solar_cell_0.5_μm_thick_by_direct_absorption_percent": 0.2}, "structure": {"cell": {"a": 7.595, "c": 7.619}, "sites": [["Rb", "3a", 0, 0, 0], ["Os", "3b", 0, 0, 0.5], ["F", "18f", 0.0575, 0.223, 0.6468]], "relaxed_in": "r²SCAN", "starting_structure": "a calculated one, made by putting other elements into a structure from the Materials Project or the Crystallography Open Database and relaxing it with the learned potential PET-OMat"}, "ground_state": {"method": "r²SCAN", "program": "dft", "energy_above_hull_meV_per_atom": 0, "magnetic_order": "antiferromagnetic"}, "notes_on_the_results": {"notes": ["Every transition is moved up by 1.55 eV, which makes the least direct gap 3.83 eV, as in HSE06. That is also its band gap.", "The transition across r²SCAN's least direct gap is forbidden or nearly so: its Kane energy 2|p|²/m is under 0.01 eV. The first transition at that point whose mean Kane energy is 1 eV or more lies 2.86 eV higher. But absorption is strong just above that gap, so the transition across the least direct gap doesn't describe the edge.", "Up to 11 eV, the mean ε₂, smoothed by 0.1 eV, has peaks of 7.5 at 6.9 eV, 0.56 at 8.0 eV and 3.3 at 10.1 eV.", "The remaining notes are on the crystal's structure and ground state.", "Without a U, the gap in r²SCAN of a compound with moments on an open d shell can be several times too narrow."]}, "run_times": {"this_property": ["HSE06 single point with band energies (16 atoms, 3×3×3 k-mesh, bands at 3 k-points, spin-polarised): 51 s on 16 vCPUs (Intel Xeon).", "r²SCAN single point with independent-particle optics (16 atoms, 162 k-points, 130 bands, k·p interpolation between the k-points, spin-polarised): 43 s on 16 vCPUs (Intel Xeon).", "r²SCAN single point with independent-particle optics (16 atoms, 162 k-points, 1 k-point for the optics, 34 empty bands, spin-polarised): 8 s on 16 vCPUs (AMD EPYC).", "Together these used 27 vCPU-minutes."]}}